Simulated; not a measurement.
{"material": "amorphous B₀.₇Ba₀.₃O₁.₃₅ on GaN", "family": "amorphous insulators on GaN and silicon carbide", "design": {"channel": "GaN", "host": "B", "guest": "Ba", "share": 0.3, "nitrogen": 0}, "what": "one cell of amorphous B₀.₇Ba₀.₃O₁.₃₅", "formula": "Ba15B34O66", "method": "Quenched from the melt with the learned potential PET-MAD, which also gave the vibrations, and relaxed with its cell in r²SCAN (our DFT code). The gap with vibrations is from one snapshot, so its difference from the gap at rest is noisy. A gap is at Γ. It passes over one filled level for every 20 anions, and up to as many empty ones that are spread over fewer than ten atoms. The optical permittivity is from r²SCAN in VASP.", "check_against_measurements": {"summary": "Barriers for holes were compared with 18 photoemission values from three groups, mostly of simple oxides on GaN. A change of insulator within one group's values was 0.63 eV off, against 1.03 eV for predicting no change, but among the metal oxides alone it was hardly better than predicting no change. Barriers for electrons failed the same check (1.6 eV off, no better than no change), and oxynitrides, the interface's own dipole and the other properties are unchecked.", "properties": {"barrier for holes": {"bar": "missed, with an error in a change of 0.63 eV, where 0.5 was allowed and predicting no change gives 1.03", "least_change_taken_as_resolved": "0.65 eV"}}, "failed": {"barrier for electrons": "an error in a change of 1.63 eV, against a bar of 0.50 and 1.60 for predicting no change"}}, "known_limit": "Against 12 measured cases on GaN and SiC, ten of this method's conduction edges were within about 0.8 eV, as often high as low. MgO's was about 3 eV too low, and that of an oxide of Al and Ti 1.5 eV too high. So a change in the barrier for electrons between insulators was no better than predicting none.", "caveats": ["By our own rule, a cell is partly crystallised if its cations' strongest Bragg peak is over half a perfect crystal's. Glassy ones have 0.15 to 0.4 of it, and some lie between.", "The hybrid's gaps of these glasses can miss those of real films by about 2 eV either way. Silica's is 9.9 eV against a measured 8.9 (Afanas'ev and Stesmans, 2000), and MgO's barriers on GaN are 2.3 eV for holes and 0.1 for electrons, against a measured 1.2 and 2.8 (Supardan and colleagues, 2019)."], "quench_ps": 14.4, "partly_crystallised": false, "density_g_cm3": 2.964, "optical_permittivity_zz": 2.347, "gap_ev": {"r2scan": 4.574, "hse06": 5.624, "dielectric_dependent_pbe0": 8.041, "dielectric_dependent_pbe0_with_vibrations": 7.527}, "cations": {"B": {"anions_around": 2.647, "median_bond_angstrom": 1.355}, "Ba": {"anions_around": 7.2, "median_bond_angstrom": 2.793}}, "largest_force_left_ev_angstrom": 0.014, "structure_from_learned_potential": {"lattice_angstrom": [[12.767, 0.0, 0.0], [0.0, 12.767, 0.0], [0.0, 0.0, 12.767]], "sites_fractional": [["O", 0.1413, 0.9531, 0.8537], ["B", 0.9116, 0.3277, 0.5792], ["O", 0.8309, 0.4328, 0.867], ["O", 0.6463, 0.6265, 0.0801], ["B", 0.0811, 0.0928, 0.6052], ["O", 0.0478, 0.5163, 0.8718], ["Ba", 0.7463, 0.3712, 0.0503], ["Ba", 0.1745, 0.851, 0.656], ["B", 0.9898, 0.9416, 0.2156], ["Ba", 0.5118, 0.996, 0.6683], ["O", 0.8732, 0.2597, 0.5205], ["B", 0.2505, 0.7471, 0.387], ["O", 0.2891, 0.3764, 0.3783], ["Ba", 0.9808, 0.8506, 0.9511], ["O", 0.9398, 0.3217, 0.0899], ["Ba", 0.9193, 0.587, 0.7318], ["B", 0.6172, 0.4674, 0.7396], ["B", 0.4116, 0.7464, 0.9752], ["O", 0.9522, 0.3953, 0.6403], ["Ba", 0.0198, 0.2992, 0.8213], ["O", 0.1942, 0.283, 0.5091], ["O", 0.5274, 0.4814, 0.6969], ["O", 0.6447, 0.481, 0.1945], ["O", 0.5185, 0.8922, 0.2766], ["O", 0.5088, 0.2907, 0.0061], ["B", 0.9085, 0.8514, 0.6638], ["O", 0.3845, 0.1524, 0.3013], ["O", 0.4861, 0.086, 0.4453], ["B", 0.6277, 0.5824, 0.1823], ["O", 0.25, 0.0723, 0.1954], ["O", 0.9314, 0.0569, 0.9943], ["B", 0.8459, 0.1034, 0.0116], ["O", 0.9878, 0.0554, 0.6225], ["O", 0.107, 0.3507, 0.0219], ["O", 0.6398, 0.7501, 0.9453], ["O", 0.3023, 0.5013, 0.7196], ["O", 0.0511, 0.6636, 0.9867], ["B", 0.8221, 0.779, 0.1484], ["Ba", 0.424, 0.3274, 0.8241], ["O", 0.7214, 0.0914, 0.6761], ["Ba", 0.4278, 0.6241, 0.5794], ["B", 0.0563, 0.6491, 0.4984], ["B", 0.7811, 0.1451, 0.7343], ["O", 0.3115, 0.7407, 0.7425], ["B", 0.5759, 0.0279, 0.4179], ["B", 0.7448, 0.4407, 0.813], ["Ba", 0.6529, 0.0187, 0.1796], ["O", 0.4904, 0.7302, 0.0536], ["O", 0.4883, 0.0166, 0.0432], ["O", 0.584, 0.2272, 0.1753], ["O", 0.1657, 0.4238, 0.2383], ["B", 0.476, 0.0532, 0.9519], ["O", 0.4642, 0.088, 0.8607], ["O", 0.323, 0.9893, 0.607], ["B", 0.5891, 0.7003, 0.0315], ["B", 0.1716, 0.2711, 0.613], ["O", 0.2778, 0.446, 0.5458], ["O", 0.0504, 0.6361, 0.4017], ["O", 0.2396, 0.7518, 0.2888], ["O", 0.4956, 0.5696, 0.3888], ["B", 0.2484, 0.3469, 0.2796], ["B", 0.7331, 0.7317, 0.9139], ["O", 0.5322, 0.7493, 0.402], ["B", 0.4122, 0.7603, 0.7736], ["B", 0.145, 0.0471, 0.8833], ["O", 0.5704, 0.9225, 0.4525], ["O", 0.2633, 0.7448, 0.4845], ["O", 0.3264, 0.3842, 0.1944], ["O", 0.2251, 0.4894, 0.0688], ["Ba", 0.0669, 0.647, 0.2007], ["O", 0.4419, 0.7204, 0.8752], ["Ba", 0.5034, 0.3833, 0.3125], ["O", 0.4987, 0.3191, 0.4976], ["B", 0.5399, 0.6539, 0.3473], ["B", 0.2407, 0.4408, 0.1636], ["O", 0.2045, 0.3445, 0.6853], ["Ba", 0.8368, 0.0544, 0.4926], ["Ba", 0.077, 0.1598, 0.1265], ["O", 0.8222, 0.7182, 0.8785], ["O", 0.3164, 0.774, 0.0054], ["B", 0.5406, 0.8535, 0.3717], ["O", 0.7624, 0.1476, 0.039], ["B", 0.0293, 0.5618, 0.9659], ["B", 0.54, 0.2534, 0.091], ["O", 0.8681, 0.7017, 0.1873], ["B", 0.2526, 0.3678, 0.4763], ["O", 0.993, 0.4986, 0.052], ["B", 0.2836, 0.1519, 0.2532], ["O", 0.7223, 0.5046, 0.7227], ["O", 0.8485, 0.8656, 0.5879], ["O", 0.9676, 0.8252, 0.7397], ["O", 0.6607, 0.0679, 0.375], ["B", 0.392, 0.1077, 0.3993], ["O", 0.4581, 0.2121, 0.6572], ["O", 0.1431, 0.1393, 0.9183], ["B", 0.1987, 0.4068, 0.9957], ["O", 0.7834, 0.8585, 0.1032], ["O", 0.2195, 0.2402, 0.263], ["O", 0.6419, 0.402, 0.8307], ["O", 0.945, 0.0129, 0.2666], ["Ba", 0.2434, 0.6108, 0.8788], ["O", 0.5951, 0.6568, 0.2532], ["O", 0.8394, 0.1983, 0.7931], ["B", 0.2657, 0.0402, 0.5381], ["O", 0.2986, 0.0882, 0.4466], ["O", 0.2557, 0.3886, 0.9141], ["B", 0.01, 0.3913, 0.059], ["O", 0.4854, 0.8013, 0.7116], ["O", 0.1556, 0.0388, 0.5471], ["O", 0.1141, 0.1903, 0.6513], ["B", 0.2608, 0.4353, 0.654], ["O", 0.0392, 0.877, 0.1588], ["Ba", 0.3467, 0.8934, 0.1662], ["B", 0.4805, 0.2643, 0.5762], ["O", 0.0581, 0.6637, 0.5964]]}, "structure_after_r2scan": {"lattice_angstrom": [[12.932, 0.392, -0.068], [0.392, 11.542, 0.1], [-0.068, 0.1, 13.087]], "sites_fractional": [["O", 0.1435, 0.9193, 0.8444], ["B", 0.8999, 0.3205, 0.5806], ["O", 0.8489, 0.3818, 0.8814], ["O", 0.6538, 0.6308, 0.0986], ["B", 0.0748, 0.0844, 0.5677], ["O", 0.0258, 0.5404, 0.876], ["Ba", 0.7669, 0.3978, 0.0857], ["Ba", 0.168, 0.8466, 0.6365], ["B", 0.9285, 0.9607, 0.2221], ["Ba", 0.4984, 0.9859, 0.6567], ["O", 0.8604, 0.2603, 0.5142], ["B", 0.2585, 0.7379, 0.387], ["O", 0.2884, 0.3921, 0.3718], ["Ba", 0.9476, 0.8819, 0.9306], ["O", 0.9601, 0.3209, 0.1236], ["Ba", 0.9001, 0.5872, 0.723], ["B", 0.6209, 0.4518, 0.7926], ["B", 0.4058, 0.735, 0.9738], ["O", 0.9403, 0.382, 0.6477], ["Ba", 0.0429, 0.298, 0.8249], ["O", 0.1765, 0.2977, 0.488], ["O", 0.5289, 0.4655, 0.7539], ["O", 0.6585, 0.4902, 0.2323], ["O", 0.5382, 0.9279, 0.2934], ["O", 0.4381, 0.2687, 0.0179], ["B", 0.9099, 0.8426, 0.6656], ["O", 0.4003, 0.164, 0.2926], ["O", 0.4814, 0.1119, 0.4517], ["B", 0.6307, 0.5971, 0.203], ["O", 0.2827, 0.0665, 0.1843], ["O", 0.9545, 0.1235, 0.9559], ["B", 0.8685, 0.1482, 0.9982], ["O", 0.995, 0.0244, 0.5905], ["O", 0.1101, 0.3512, 0.0288], ["O", 0.6307, 0.7405, 0.9455], ["O", 0.2973, 0.4971, 0.7129], ["O", 0.0431, 0.69, 0.9987], ["B", 0.8198, 0.7757, 0.1411], ["Ba", 0.401, 0.3134, 0.8289], ["O", 0.6998, 0.063, 0.6681], ["Ba", 0.4441, 0.6011, 0.59], ["B", 0.0636, 0.6256, 0.4993], ["B", 0.7455, 0.0276, 0.7496], ["O", 0.3191, 0.7538, 0.736], ["B", 0.582, 0.0769, 0.4172], ["B", 0.7567, 0.4105, 0.8451], ["Ba", 0.6638, 0.0416, 0.1768], ["O", 0.4865, 0.7113, 0.05], ["O", 0.5107, 0.9928, 0.0391], ["O", 0.5889, 0.2676, 0.1406], ["O", 0.1829, 0.4545, 0.2175], ["B", 0.4903, 0.0292, 0.9488], ["O", 0.4718, 0.0638, 0.8583], ["O", 0.3078, 0.0057, 0.5925], ["B", 0.5884, 0.693, 0.0345], ["B", 0.1518, 0.2778, 0.5882], ["O", 0.2754, 0.4536, 0.5391], ["O", 0.0648, 0.6186, 0.404], ["O", 0.2452, 0.7478, 0.2912], ["O", 0.5032, 0.5838, 0.3956], ["B", 0.2607, 0.3673, 0.2699], ["B", 0.724, 0.7311, 0.9134], ["O", 0.5597, 0.7727, 0.4201], ["B", 0.4174, 0.7503, 0.7744], ["B", 0.1676, 0.0149, 0.8797], ["O", 0.6114, 0.9619, 0.4547], ["O", 0.273, 0.735, 0.4822], ["O", 0.3464, 0.4029, 0.1962], ["O", 0.2477, 0.4836, 0.0456], ["Ba", 0.0664, 0.6604, 0.2063], ["O", 0.4338, 0.7052, 0.877], ["Ba", 0.5243, 0.3698, 0.3293], ["O", 0.5189, 0.3727, 0.5305], ["B", 0.5477, 0.6745, 0.3592], ["B", 0.2619, 0.4553, 0.1474], ["O", 0.1857, 0.3477, 0.6646], ["Ba", 0.8162, 0.0449, 0.4902], ["Ba", 0.1032, 0.1401, 0.1189], ["O", 0.8112, 0.7147, 0.8769], ["O", 0.3141, 0.7725, 0.0072], ["B", 0.5696, 0.8843, 0.3844], ["O", 0.7867, 0.1649, 0.048], ["B", 0.0165, 0.5833, 0.9713], ["B", 0.512, 0.2698, 0.0796], ["O", 0.8631, 0.7014, 0.2006], ["B", 0.2448, 0.3814, 0.4639], ["O", 0.9846, 0.5103, 0.0549], ["B", 0.3042, 0.1576, 0.2387], ["O", 0.7224, 0.4721, 0.7537], ["O", 0.8398, 0.8439, 0.5992], ["O", 0.9759, 0.8163, 0.7361], ["O", 0.6444, 0.1425, 0.3679], ["B", 0.396, 0.1162, 0.3891], ["O", 0.4633, 0.2228, 0.6561], ["O", 0.1806, 0.1127, 0.9172], ["B", 0.1936, 0.4055, 0.9855], ["O", 0.7828, 0.8552, 0.0806], ["O", 0.2329, 0.2519, 0.2468], ["O", 0.657, 0.3987, 0.8894], ["O", 0.8565, 0.9916, 0.2814], ["Ba", 0.2198, 0.639, 0.869], ["O", 0.584, 0.6856, 0.2583], ["O", 0.7901, 0.9901, 0.8302], ["B", 0.2589, 0.0439, 0.5086], ["O", 0.3033, 0.0783, 0.4173], ["O", 0.2195, 0.3873, 0.8908], ["B", 0.0156, 0.3945, 0.0733], ["O", 0.4997, 0.7739, 0.7183], ["O", 0.1504, 0.0427, 0.5001], ["O", 0.0944, 0.1891, 0.6186], ["B", 0.2522, 0.4383, 0.643], ["O", 0.0019, 0.9349, 0.1616], ["Ba", 0.3834, 0.8683, 0.1783], ["B", 0.4939, 0.2964, 0.5931], ["O", 0.0605, 0.6374, 0.5952]]}, "run_times": ["r²SCAN and HSE06 on the channel's crystal in our DFT code (4 atoms): 11 s on 16 vCPUs (Intel Xeon).", "melt, quench and vibrations of the glass with PET-MAD, 6 runs (115 atoms): 1,109 to 2,921 s each on 4 vCPUs (AMD EPYC, Intel Xeon).", "r²SCAN relaxation of the glass in our DFT code, 6 runs (115 atoms): 642 to 1,102 s each on 16 vCPUs (AMD EPYC, Intel Xeon).", "levels of the glass in our DFT code, once with HSE06 and twice with dielectric-dependent PBE0, 6 runs (115 atoms): 275 to 688 s each on 16 vCPUs (AMD EPYC, Intel Xeon).", "melt and quench of the insulator on the channel with PET-MAD, 10 runs (299 atoms): 815 to 1,498 s each on 16 vCPUs (AMD EPYC, Intel Xeon).", "r²SCAN relaxation of the stack in our DFT code, 10 runs (389 atoms): 506 to 1,029 s each on 16 vCPUs (AMD EPYC, Intel Xeon)."]}